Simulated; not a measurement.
{"formula": "Ba3GeS5", "space_group": "Pnma", "property": "relaxed structure and ground state", "method": {"name": "r²SCAN", "program": "VASP 6.6.1", "in_general": "The crystal is relaxed with density functional theory in VASP, a plane-wave PAW code, using r²SCAN, a meta-GGA functional, with spin. DFT starts from a learned potential's guess (PET-MAD or PET-OMat) where that lies near the starting structure, and from the starting structure too where the guess goes far. A few collinear magnetic orders are tried wherever a moment survives, and the relaxation keeps the starting symmetry unless such an order lowers it. All this is at 0 K, for perfectly ordered crystals, without zero-point energy, spin–orbit coupling, a Hubbard U or long-range dispersion forces. VASP gives the energies, forces and stresses, and our own optimiser moves the atoms and the cell, with the stress corrected for the finite cutoff."}, "values": {"volume_Å3_per_atom": 28.01, "density_g_per_cm3": 4.25, "formation_energy_eV_per_atom": -1.875, "cohesive_energy_eV_per_atom": 4.61, "band_gap_eV": 2.52, "least_direct_gap_eV": 2.61, "magnetic_order": "none"}, "structure": {"cell": {"a": 12.113, "b": 9.599, "c": 8.673}, "sites": [["Ba", "4c", 0.0195, 0.25, 0.1138], ["Ba", "8d", 0.1828, 0.0184, 0.5766], ["Ge", "4c", 0.4014, 0.25, 0.8051], ["S", "4c", 0.2208, 0.25, 0.8493], ["S", "4c", 0.2662, 0.25, 0.3182], ["S", "4c", 0.4987, 0.25, 0.0183], ["S", "8d", 0.0557, 0.5603, 0.1792]], "relaxed_in": "r²SCAN", "starting_structure": "a measured one from the Crystallography Open Database", "before_relaxation": {"space_group": "Pnma", "cell": {"a": 12.053, "b": 9.55, "c": 8.598}, "sites": [["Ba", "4c", 0.0215, 0.25, 0.1114], ["Ba", "8d", 0.1808, 0.0182, 0.5771], ["Ge", "4c", 0.4008, 0.25, 0.805], ["S", "4c", 0.2196, 0.25, 0.851], ["S", "4c", 0.2664, 0.25, 0.3186], ["S", "4c", 0.4972, 0.25, 0.0214], ["S", "8d", 0.0571, 0.5592, 0.1806]]}}, "measured": ["Measured at an unlisted temperature: a = 12.053 Å, b = 9.550 Å and c = 8.598 Å (Pan et al., Journal of Solid State Chemistry, 2014; COD 1562237). The relaxed volume is 1.9% larger. In the measured cell, the relaxed fractional coordinates put every atom within 0.04 Å of its measured place."], "notes_on_the_results": {"notes": ["Relaxed Ba₃GeS₅: space group Pnma, 36 atoms in the primitive cell, 28.01 Å³ per atom, 4.25 g/cm³", "Neighbours: Ba1 has 8 S at 3.06 to 3.48 Å [BaS₈ triangular dodecahedron]. Ba2 has 9 S at 3.25 to 3.85 Å and 1 Ge at 3.64 Å. Ge has 4 S (3 at 2.19 and 1 at 2.22 Å) [GeS₄ tetrahedron]. S1 and S3 have 1 Ge at 2.19 to 2.22 Å and 5 Ba at 3.20 to 3.45 Å. S2 has 6 Ba at 3.12 to 3.48 Å. S4 has 1 Ge at 2.19 Å and 5 Ba at 3.06 to 3.85 Å.", "Formation energy: −1.875 eV per atom, from bcc Ba (space group Im-3m), Ge (space group Fd-3m) and orthorhombic S₈ (space group Fddd).", "Magnetism: no moments survive from a start with parallel spins.", "Band gap (r²SCAN): 2.52 eV, indirect, from Γ to a point near k = (0, 0, 0.43). The least direct gap is 2.61 eV, at a point near k = (0, 0, 0.35). Here k is in the reciprocal axes of the conventional cell."]}, "run_times": {"this_calculation": ["The learned potential PET-MAD, first guess at the structure, which DFT may not use (36 atoms): 13 s on 4 vCPUs (AMD EPYC).", "VASP, r²SCAN single point, 2 runs (36 atoms): 8.1 min (8 k-points, spin-polarised, light settings) and 9.8 min (24 k-points) on 16 vCPUs (AMD EPYC).", "The learned potential PET-OMat, finite-difference Hessian to precondition DFT's relaxation (36 atoms): 16 s on 4 vCPUs (AMD EPYC).", "VASP, r²SCAN relaxation (36 atoms, 8 k-points, 3 steps): 18 min on 16 vCPUs (AMD EPYC).", "VASP, r²SCAN single point with band energies (36 atoms, 12 k-points, bands at 83 k-points): 55 min on 16 vCPUs (AMD EPYC).", "Together these used 24 vCPU-hours."]}}